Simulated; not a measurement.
{"formula": "Y2TaRu5B2", "space_group": "P4/mbm", "property": "Mössbauer parameters", "of": {"nucleus": "99Ru"}, "method": {"name": "r²SCAN", "program": "dft", "known_error": "In our tests its isomer shifts missed 11 measured ones by 0.06 mm/s on average, of a range of 1.9."}, "notes": ["The parameters are for atoms at rest. Velocities are for the γ ray of 89.4 keV. The coupling is eQVzz, for the excited level's tabulated quadrupole moment Q of +231 mb (Stone, IAEA, INDC(NDS)-0833, 2021). A site's number counts its element's sites in the structure's order.", "The isomer shift is against Ru metal, from the density at the nucleus by a straight line that is fitted to the measured shifts of 11 sites. Four of those are complex ions, which we calculated in salts of our own choice. We haven't compared this nucleus's calculated couplings with measured ones.", "Spin–orbit coupling is left out, which can move the gradients at and beside Ta. In our tests it moved some heavy elements' by next to nothing, and Bi's in Bi₂Se₃ by over half.", "Where the asymmetry is near 1, the signs and Vzz's axis say little."], "caution": "Some of these results are doubtful; see the notes after them.", "values": {"sites": {"Ru1": {"isomer_shift_mm_per_s": -0.18, "quadrupole_coupling_mm_per_s": 0.8, "Vzz_1e21_V_per_m2": 10.3, "asymmetry": 0.99}, "Ru2": {"isomer_shift_mm_per_s": -0.18, "quadrupole_coupling_mm_per_s": -0.23, "Vzz_1e21_V_per_m2": -2.97, "asymmetry": 0.4, "Vzz_axis": "at right angles to c"}}, "mean_isomer_shift_mm_per_s": -0.18}, "structure": {"cell": {"a": 9.628, "c": 3.111}, "sites": [["Y", "4g", 0.175, 0.675, 0], ["Ta", "2a", 0, 0, 0], ["Ru", "2c", 0, 0.5, 0.5], ["Ru", "8j", 0.0708, 0.2178, 0.5], ["B", "4g", 0.3796, 0.8796, 0]], "relaxed_in": "r²SCAN", "starting_structure": "a calculated one from the Alexandria database"}, "ground_state": {"method": "r²SCAN", "program": "dft", "energy_above_hull_meV_per_atom": 0, "magnetic_order": "none"}, "notes_on_the_results": {"notes": ["At Ru1 the asymmetry is so near 1 that the quadrupole coupling and Vzz have no sign.", "At Ru2, a coarser mesh of k-points changes the quadrupole coupling by 0.02 mm/s.", "By Löwdin's projections, Ru1's d orbitals hold 7.33 electrons, and dxy + dx²−y² − (dxz + dyz)/2 − dz² is +0.22, with z along the axis of Vzz; Ru2's d orbitals hold 7.35 electrons, and dxy + dx²−y² − (dxz + dyz)/2 − dz² is +0.22, with z along the axis of Vzz. These counts move charge from anions to cations, so they compare only between sites with like neighbours, and to about 0.03 electron. A positive imbalance makes Vzz more positive, but uneven p orbitals, which aren't counted, often outweigh it."]}, "run_times": {"this_property": ["r²SCAN single point with electric field gradients, 2 runs (20 atoms): 15 s (324 k-points) and 16 s (640 k-points) on 16 vCPUs (AMD EPYC).", "r²SCAN single point (20 atoms, 324 k-points): 18 s on 16 vCPUs (AMD EPYC).", "Together these used 13 vCPU-minutes."]}}